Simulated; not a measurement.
{"formula": "Ba3CdTa2O9", "space_group": "P-3m1", "property": "point defect", "of": {"defect": "La on Ba's site", "site": ["Ba", "2d", "1/3", "2/3", 0.3369]}, "method": {"name": "HSE06 supercell at one k-point, with the atoms held where r²SCAN left them after a search in PBEsol, and corrected for its size", "program": "VASP 6.6.1, with our DFT code for the band gap and the permittivities, and pydefect 0.10.1 for the correction"}, "notes": ["Charges from +1 to −1 were calculated, in a supercell of 90 atoms whose images lie 10.2 Å apart. There, at one mean-value k-point, away from Γ, VASP relaxed eleven defect structures with PBEsol, and then, with r²SCAN, the best at each charge that the defect held. A relaxation stops, often at its first step in the second functional, once it is predicted to gain under 4 meV more in the first or 8 meV in the second, and that gain is counted. One that runs out of steps may have up to 50 meV left. The size correction (after Kumagai and Oba) uses a static permittivity of 32 to 52 by axis. Of two sites it is on the one that is lowest at a charge of +1, by 0.01 eV in PBEsol. Its other charges were started only there, and on another site its levels may differ.", "Only the nearest neighbours are listed, so longer bonds may be left out.", "In such a compound of Ta, HSE06's gap may be too wide as well as too narrow, and the levels' depths err with it.", "The remaining notes are on the crystal's structure and ground state.", "In a wide-gap oxide of Ti, V, Nb, Ta, Mo or W, the gap in r²SCAN is typically 0 to 15% below the measured edge of absorption, by our tests.", "With spin–orbit coupling a gap in r²SCAN is usually too narrow, so it needn't be nearer the real one than the gap without."], "caution": "Some of these results are doubtful; see the notes after them.", "values": {"host_band_gap_eV": 5.09, "stable_charges": null, "transition_levels": [{"charges": "+1/0", "above_valence_band_eV": null, "below_conduction_band_eV": null}]}, "structure": {"cell": {"a": 5.885, "c": 7.273}, "sites": [["Ba", "1a", 0, 0, 0], ["Ba", "2d", "1/3", "2/3", 0.3369], ["Cd", "1b", 0, 0, 0.5], ["Ta", "2d", "1/3", "2/3", 0.832], ["O", "3e", 0.5, 0, 0], ["O", "6i", 0.1767, 0.8233, 0.6864]], "relaxed_in": "r²SCAN", "starting_structure": "a calculated one from the Materials Project"}, "ground_state": {"method": "r²SCAN", "program": "our DFT code", "energy_above_hull_meV_per_atom": 0, "magnetic_order": "none"}, "notes_on_the_results": {"notes": ["VASP then ran HSE06 on two of the defect's structures and on the perfect cell, with the atoms held. Those are the states that were stable in r²SCAN or might become so, with any other spin that lay lowest in PBEsol but that neither of the two could hold, and the hybrid hasn't tested any other charge. The valence-band top is the perfect cell's highest level, moved by r²SCAN's step from its k-point to the true top, and the gap of 5.1 eV is HSE06's by our DFT code. These values leave out spin–orbit coupling, which narrows the ground state's gap by 0.14 eV.", "The study in r²SCAN has these doubts. At a charge of 0 the electron settles on La, whose empty 4f levels r²SCAN puts too low, so that charge's energy and levels aren't settled. The hybrid ran only on its structures, so a level beside a charge of 0 isn't settled here either.", "As the Fermi level rises through the gap, the defect's charge seems to go from +1 to 0. (+1/0) isn't settled: at a charge of 0, the study in r²SCAN, with self-interaction taken out, traps its electron, and the hybrid binds it less than that study does, and by under 0.6 eV if at all, on a structure from that study. It isn't known whether the defect can turn negative.", "Counting from the valence-band top, the study from r²SCAN's energies, in the same gap, has (+1/0) at 4.39 eV. That study's energy at a charge of 0 isn't plain r²SCAN's, whose self-interaction tends to spread a carrier. The trapped electron's energy is taken from its orbital, as calculated in the same structure without that carrier. Not all of that study's levels are settled.", "At a charge of +1, it has 10 O at 2.52 to 3.15 Å, where Ba had 12 O at 2.95 to 3.00 Å (of which 2 O are now 3.23 Å away).", "With self-interaction taken out, the study in r²SCAN traps an electron 0.70 eV from the conduction-band bottom, at a charge of 0. Methods can differ by half an eV or more on such a carrier, even on one structure.", "Where La has a partly filled d or f shell, its levels are less sure, since its structures and spins come from semilocal functionals, and a hybrid too can misplace such a shell. At a charge of −1 the extra electrons spread widely from each of the search's usual starting structures that settled in PBEsol, whose conduction band lies too low. So four distorted starting structures were relaxed again at a k-point where that band lies 0.16 eV higher. None gave a settled structure with those electrons localised in the gap. A DX centre isn't ruled out.", "These further numbers aren't settled. A state at a charge of 0 isn't counted, since a carrier is bound less than in r²SCAN with its self-interaction taken out. If it is counted, then by HSE06's own states, at +1 and 0, (+1/0) lies 0.43 eV inside the conduction band.", "No starting structure put a second electron into the first one's distortion, so a state with two may lie lower than any here, which would deepen its level or add one."], "on_the_method": {"known_error": "Twenty donors' levels were 0.13 eV from measured ones on average, but the eight deeper than 0.1 eV were 0.3 off and the worst 1.2."}}, "run_times": {"this_property": ["Our DFT code, r²SCAN single point (15 atoms, 4×4×4 k-mesh): 4 s on 4 vCPUs (AMD EPYC 9R45).", "Our DFT code, HSE06 single point with band energies (15 atoms, 36 k-points, bands at 3 k-points): 76 s on 16 vCPUs (Intel Xeon).", "Our DFT code, r²SCAN single point with band energies (15 atoms, 100 k-points, bands at 4 k-points): 16 s on 4 vCPUs (Intel Xeon).", "Our DFT code, r²SCAN DFPT Γ-point phonons, permittivity and Born charges with their ground state (15 atoms, 4×4×4 k-mesh, further k-points of its own for the field's response): 34 s on 16 vCPUs (AMD EPYC).", "pydefect, finite-size charge corrections, 19 runs: 1 to 4 s each on 4 vCPUs, summing to 49 s.", "Its runs, timed or not, include those on the perfect crystal, and the semilocal search for the defect's structures."]}}